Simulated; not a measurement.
{"formula": "RhPdPt4", "space_group": "Fddd", "property": "plasma frequency and Fermi velocity", "method": {"name": "r²SCAN", "program": "The DFT code and BoltzTraP2 26.3.1", "known_error": "In our tests on 28 metals, its plasma frequencies missed the measured ones by 13% in the median and were mostly too high, most of all in the magnets Fe and FeSn, at 1.7 and 2.6 times the measured."}, "notes": ["The sums over the Fermi surface are at 300 K, without spin–orbit coupling. The plasma frequency is Drude's, unscreened. All electrons are taken to have one mean free path λ, which isn't calculated. Correlations that make electrons heavier are left out.", "These are the figures of the magnetic order that is given, and can change much with that order.", "The remaining notes are on the crystal's structure and ground state.", "The magnetic orders were compared without spin–orbit coupling, which is strong on Rh, and can change which is lowest.", "r²SCAN can give a metal moments that are too large, or that the real one lacks, and can choose the wrong order."], "caution": "Some of these results are doubtful; see the notes after them.", "structure": {"origin_choice": 2, "cell": {"a": 5.519, "b": 7.856, "c": 16.618}, "sites": [["Rh", "8a", 0.125, 0.125, 0.125], ["Pd", "8b", 0.125, 0.125, 0.625], ["Pt", "16g", 0.125, 0.125, 0.2911], ["Pt", "16g", 0.125, 0.125, 0.4569]], "relaxed_in": "r²SCAN", "starting_structure": "a calculated one from the Alexandria database"}, "values": {"plasma_frequency_eV": 5.61, "rms_fermi_velocity_1e5_m_per_s": 3.57, "resistivity_times_mean_free_path_1e-16_ohm_m2": 6.59, "lowest_plasma_frequency_eV": 5.17, "highest_plasma_frequency_eV": 6.25, "resistivity_times_mean_free_path_along_best_axis_1e-16_ohm_m2": 5.52, "resistivity_times_mean_free_path_along_worst_axis_1e-16_ohm_m2": 7.45, "spin_polarisation_of_current_percent": 8}, "ground_state": {"method": "r²SCAN", "program": "dft", "energy_above_hull_meV_per_atom": 14, "magnetic_order": "ferromagnetic"}, "notes_on_the_results": {"notes": ["The plasma frequency is 6.25 eV along a, 5.34 along c and 5.17 along b, with a root mean square of 5.61.", "The resistivity times λ is 5.52 × 10⁻¹⁶ Ω m² along a, 7.14 along c and 7.45 along b, with a harmonic mean of 6.59.", "The mean plasma frequency is 4.11 eV for the majority spin and 3.81 eV for the minority spin, which add in squares. In these sums the two spins have 0.72 and 0.70 states per eV and atom, with root-mean-square velocities of 3.69 and 3.45 × 10⁵ m/s. With one relaxation time, the current's spin polarisation is 8%, in favour of the majority spin.", "These figures aren't quite converged: between the two densest k-meshes that were used, the lowest, the middle and the highest plasma frequency differ by 0.18, 0.20 and 0.21 eV, and their root mean square by 3%.", "A check of the slopes at some points suggests that the interpolation makes the plasma frequency about 3% too low."]}, "run_times": {"this_property": ["r²SCAN single point with band energies, 57 runs (12 atoms, 495 k-points, spin-polarised): from 27 s (bands at 77 k-points) to 89 s (bands at 354 k-points) on 16 vCPUs, summing to 55 min.", "BoltzTraP2, band interpolation and Boltzmann transport, 4 runs (12 atoms): from 12 s (30 bands, 77 irreducible k-points) to 40 s (32 bands, 1,407 irreducible k-points) on 4 vCPUs (AMD EPYC), summing to 93 s.", "BoltzTraP2, band interpolation and Boltzmann transport, 2 runs (12 atoms): 87 s (31 bands, 3,982 irreducible k-points) and 9.1 min (32 bands, 11,310 irreducible k-points) on 32 vCPUs (AMD EPYC).", "Together these used 20 vCPU-hours."]}}